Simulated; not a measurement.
{"material": "TiN on AlGaAs₂(001)", "family": "semiconductors under one contact", "design": {"semiconductor": "AlGaAs2", "face": "(001)", "contact": "TiN"}, "name": "TiN on AlGaAs₂(001)", "semiconductor": "AlGaAs2", "semiconductor_face": "(001)", "contact": "TiN", "contact_structure": "rock salt", "contact_space_group": "Fm-3m", "spin": "none, so any magnetic order is left out", "terminating_element": null, "segregated_element": null, "method": "Periodic cells of alternating semiconductor and contact, each with two interfaces and its own orientation of the contact, which takes the strain. The learned potential PET-MAD chose each cell's endings and arrangement. Our DFT code then relaxed all but the semiconductor's middle in r²SCAN (PAW, 480 eV). A barrier joins r²SCAN's Fermi level to the bulk's HSE06 band edges through the electrostatic potential in that middle, with spin–orbit coupling in the valence edge. It and the interface energy are means of the cell's two interfaces. The interface energy is against the bulk semiconductor and the strained contact, whose strain energy is the learned potential's, at the chemical potentials given, which are in the middle of any range that is left free, and against the pure element for any added atoms. That with no reservoir has each cell at the potentials that favour it least, of those that the two crystals allow with the difference between the two mixed elements held as given. A relaxation has settled once its forces are under 0.12 eV/Å and the next step promises under 0.03 eV, or once they are under 0.35 eV/Å and two steps have gained under 0.03 eV.", "check_against_measurements": {"summary": "The calculated electron barriers were compared with 84 published values, for cleanly laid metals and a few silicides on 16 semiconductors, and their difference between two semiconductors under one contact was 0.42 eV off (root mean square), or 0.38 eV without two partly finished cases. Diamond, SiC, GaN and ZnO were then set aside, as their barriers had been 0.6 to 1.2 eV off in separate checks of changing the contact, and on the other eleven it was 0.30 eV off, against 0.58 eV for predicting none, with barriers that were 0.16 eV too low on average, and nearly 0.4 eV on ZnS, ZnTe and CdTe. The difference between two contacts on one III–V crystal was worse than predicting none, and so was that between two nitrides or other such compounds on Si or Ge. On Ge, counting a later comparison, six of the seven contacts that were calculated under 0.35 eV measure 0.49 to 0.60. The ordered alloys, InAs, GaSb, AlSb, AlP, BP, BAs, BeTe, CdSe, the polar faces of CdS, compound contacts on any of these but Si and Ge, hole barriers, interface energies and the effect of changing the face are unchecked.", "properties": {"electron barrier": {"bar": "missed, with an error in a change of 0.42 eV, against a bar of 0.40 and 1.50 for predicting no change, once two partly finished cases are counted", "least_change_taken_as_resolved": "0.45 eV"}}, "failed": {"a barrier's change between two contacts on one III–V crystal": "an error in a change of 0.22 eV, against a bar of 0.40 and 0.17 for predicting no change", "a barrier's change between two nitrides or other such compounds on Si or Ge": "an error in a change of 0.36 eV, against a bar of 0.40 and 0.26 for predicting no change"}}, "notes": ["with one cell, the barrier is that of the arrangement found, and another search could give a different one", "arsenic's chemical potential is against its layers as r²SCAN relaxed them, which lie much further apart than in grey arsenic", "every interface is clean and at 0 K; the search lets the outer 3 to 4 Å of each crystal mix, which for a reactive metal can take up most or all of the contact, as that may be only 11 Å thick", "the search is short and can miss the lowest arrangement, and the barriers have no image lowering or band bending", "the k-mesh is shifted to leave out the zone's centre, so states at a band's very edge aren't sampled; a negative barrier means that the Fermi level lies in the band, and its size is rough", "VASP supplied the band edges' small steps from the k-mesh to the true extrema, and the spin–orbit shift", "the two mixed elements' chemical potentials differ as the energies of formation of AlAs and GaAs do, or as nearly as the contact allows", "AlGaAs₂ is an ordered crystal, which stands for the alloy with equal parts", "a parent compound's calculated gap is 0.2 to 0.4 eV too narrow, so this crystal's is probably narrower than the real alloy's"], "caution": "Some of these results are doubtful; see the notes after them.", "electron_barrier_eV": 1.1, "hole_barrier_eV": 0.64, "hse06_band_gap_eV": 1.74, "interface_energy_J_per_m2": 1.62, "interface_energy_with_no_reservoir_J_per_m2": 2.08, "values_are": "means over the cells", "cells_without_a_result": 0, "barrier_standard_error_eV": 0.14, "barrier_standard_error_is": "from the 0.14 eV by which such a contact's cells usually scatter", "chemical_potentials_against_the_elements_eV": {"Al": -0.79, "Ga": -0.45, "As": -0.45, "Ti": -1.95, "N": -1.95}, "cells": [{"contact_face": "(100)", "contact_strains_percent": [-0.0, -0.0], "area_angstrom2": 80.6, "formula": "Al20As46Ga20N62Ti63", "electron_barrier_eV": 1.1, "hole_barrier_eV": 0.64, "interface_energy_J_per_m2": 1.62, "rough_electron_barriers_at_the_semiconductors_upper_and_lower_faces_from_the_field_in_its_middle_eV": [1.17, 1.03], "k_mesh": [4, 4, 1], "largest_force_eV_per_angstrom": 0.119, "relaxation_settled": true, "thickest_mixed_layer_angstrom": 0.0, "contact_atoms": 125, "contact_atoms_over_3.6_angstrom_from_the_semiconductors": 94, "structure_from_the_learned_potential": {"lattice_angstrom": [[4.015, 8.029, 0.0], [-8.029, 4.015, 0.0], [3.068, 0.968, 40.762]], "species": ["Ti", "N", "N", "N", "N", "Ti", "N", "N", "Ti", "Ti", "N", "Ti", "N", "Ti", "Ti", "Ti", "Ti", "N", "Ti", "Ti", "Ti", "Ti", "N", "Ti", "N", "Ti", "Ti", "Ti", "N", "N", "N", "N", "N", "N", "Ti", "As", "As", "As", "As", "As", "As", "Al", "Al", "Al", "Al", "Al", "As", "As", "As", "As", "As", "Ga", "Ga", "Ga", "Ga", "Ga", "As", "As", "As", "As", "As", "Al", "Al", "Al", "Al", "Al", "As", "As", "As", "As", "As", "Ga", "Ga", "Ga", "Ga", "Ga", "As", "As", "As", "As", "As", "Al", "Al", "Al", "Al", "Al", "As", "As", "As", "As", "As", "Ga", "Ga", "Ga", "Ga", "Ga", "As", "As", "As", "As", "As", "Al", "Al", "Al", "Al", "Al", "As", "As", "As", "As", "As", "Ga", "Ga", "Ga", "Ga", "Ga", "As", "As", "As", "As", "As", "N", "Ti", "Ti", "N", "N", "N", "N", "Ti", "N", "Ti", "N", "Ti", "Ti", "N", "N", "Ti", "Ti", "Ti", "Ti", "Ti", "Ti", "Ti", "Ti", "Ti", "Ti", "Ti", "Ti", "N", "N", "N", "N", "N", "N", "N", "N", "N", "N", "N", "N", "N", "N", "N", "N", "N", "N", "Ti", "Ti", "Ti", "Ti", "Ti", "Ti", "Ti", "Ti", "Ti", "N", "N", "N", "N", "N", "N", "N", "N", "N", "Ti", "Ti", "Ti", "Ti", "Ti", "Ti", "Ti", "Ti", "Ti", "N", "N", "N", "N", "N", "N", "N", "N", "N", "Ti", "Ti", "Ti", "Ti", "Ti", "Ti", "Ti", "Ti", "Ti"], "cartesian_positions_angstrom": [[-1.068, 5.053, -16.28], [-0.386, 3.032, -16.202], [-5.73, 5.706, -16.2], [-0.382, 9.713, -16.187], [2.283, 8.376, -16.181], [0.269, 1.001, -16.245], [-3.053, 11.061, -16.176], [-4.401, 8.372, -16.165], [-5.054, 3.701, -16.223], [1.617, 3.716, -16.225], [0.95, 5.707, -16.159], [2.974, 6.375, -16.211], [-3.049, 4.369, -16.152], [-2.385, 2.372, -16.208], [-2.413, 9.043, -16.198], [-3.691, 6.371, -16.177], [0.265, 7.69, -16.175], [-1.723, 7.043, -16.118], [-0.371, 9.721, -14.2], [-5.738, 5.716, -14.198], [-0.349, 2.917, -14.203], [1.08, 5.738, -14.147], [1.608, 3.673, -14.145], [-3.038, 11.089, -14.099], [0.284, 1.041, -14.123], [2.278, 8.378, -14.075], [-3.161, 4.327, -14.06], [-4.444, 8.355, -14.053], [-5.056, 3.695, -14.088], [-2.396, 2.33, -14.086], [-2.404, 9.111, -14.08], [2.972, 6.362, -14.074], [-3.755, 6.367, -14.058], [0.278, 7.733, -14.032], [-1.793, 7.194, -13.978], [-0.951, 4.998, -12.756], [-5.021, 8.018, -11.364], [-6.809, 3.934, -11.358], [2.706, 8.081, -11.345], [-2.61, 4.06, -11.261], [-2.504, 7.919, -11.232], [-5.961, 5.998, -10.036], [2.272, 6.01, -9.99], [-1.911, 2.025, -9.973], [-2.176, 10.013, -9.916], [-2.172, 5.992, -9.793], [0.066, 6.014, -8.711], [-0.015, 10.027, -8.662], [0.07, 2.132, -8.548], [-4.117, 5.955, -8.381], [-4.003, 10.038, -8.326], [0.018, 8.009, -7.213], [0.026, 4.1, -7.128], [0.013, 0.09, -7.079], [-4.028, 3.924, -7.072], [-4.043, 7.996, -6.993], [-6.023, 4.008, -5.644], [1.971, 4.024, -5.627], [1.987, 8.048, -5.697], [-1.989, 4.012, -5.687], [-1.961, 8.012, -5.689], [-2.007, 10.037, -4.256], [-6.022, 6.022, -4.256], [2.007, 6.022, -4.256], [-2.007, 2.007, -4.256], [-2.007, 6.022, -4.256], [0.0, 10.037, -2.844], [-4.015, 6.022, -2.844], [-4.015, 10.037, -2.844], [0.0, 2.007, -2.844], [0.0, 6.022, -2.844], [-4.015, 4.015, -1.422], [-4.015, 8.029, -1.422], [0.0, 0.0, -1.422], [0.0, 4.015, -1.422], [0.0, 8.029, -1.422], [-6.022, 4.015, 0.0], [2.007, 4.015, 0.0], [2.007, 8.029, 0.0], [-2.007, 4.015, 0.0], [-2.007, 8.029, 0.0], [-2.007, 10.037, 1.411], [-6.022, 6.022, 1.411], [2.007, 6.022, 1.411], [-2.007, 2.007, 1.411], [-2.007, 6.022, 1.411], [0.0, 10.037, 2.822], [-4.015, 6.022, 2.822], [-4.015, 10.037, 2.822], [0.0, 2.007, 2.822], [0.0, 6.022, 2.822], [-4.015, 4.015, 4.245], [-4.015, 8.029, 4.245], [0.0, 0.0, 4.245], [0.0, 4.015, 4.245], [0.0, 8.029, 4.245], [-6.018, 4.008, 5.649], [2.032, 4.036, 5.689], [1.983, 8.0, 5.689], [-2.01, 4.012, 5.648], [-2.007, 8.025, 5.689], [-2.114, 2.01, 7.049], [-5.916, 6.011, 7.048], [-1.924, 5.992, 7.083], [-2.093, 10.057, 7.084], [2.006, 6.017, 7.171], [-0.001, 1.999, 8.257], [-3.884, 5.992, 8.5], [-0.133, 10.05, 8.502], [-4.027, 10.094, 8.621], [0.009, 5.951, 8.621], [0.007, 3.792, 9.883], [-0.01, 0.205, 9.884], [-3.888, 8.005, 9.952], [-0.128, 8.034, 9.956], [-4.018, 4.006, 10.001], [-5.938, 7.465, 11.215], [1.924, 8.571, 11.217], [-1.958, 3.044, 11.306], [-6.07, 4.963, 11.306], [-2.01, 8.021, 11.512], [2.011, 6.005, 13.911], [-1.358, 9.329, 13.927], [-2.651, 6.693, 13.927], [-3.376, 1.987, 13.956], [-4.646, 6.005, 13.956], [-2.004, 4.716, 13.96], [-6.018, 3.277, 13.961], [1.379, 8.022, 13.944], [0.632, 3.315, 13.968], [-5.386, 8.001, 13.945], [-0.626, 0.662, 13.969], [-1.354, 2.696, 13.961], [-6.669, 5.296, 13.961], [-0.602, 7.326, 13.998], [-3.408, 8.695, 13.998], [-4.011, 3.995, 14.055], [0.004, 5.345, 14.081], [-4.011, 10.675, 14.081], [-4.676, 6.019, 16.076], [-3.35, 1.972, 16.078], [-0.662, 0.676, 16.085], [0.666, 3.302, 16.084], [-0.654, 7.36, 16.093], [2.009, 6.003, 16.09], [-3.355, 8.662, 16.093], [-6.012, 3.313, 16.092], [-2.012, 4.678, 16.092], [-1.342, 9.337, 16.043], [-2.664, 6.682, 16.042], [1.358, 8.014, 16.046], [-5.364, 8.006, 16.044], [-1.348, 2.664, 16.047], [-6.673, 5.325, 16.046], [-4.011, 3.994, 16.056], [0.007, 5.331, 16.067], [-4.014, 10.688, 16.067], [2.012, 6.003, 18.22], [-3.343, 8.679, 18.214], [-0.662, 7.341, 18.217], [0.672, 3.325, 18.212], [-4.678, 6.002, 18.207], [-2.003, 4.666, 18.214], [-0.664, 0.65, 18.215], [-6.017, 3.324, 18.215], [-3.342, 1.988, 18.212], [-6.688, 5.337, 18.171], [-4.012, 3.996, 18.164], [-1.336, 2.657, 18.172], [-4.014, 10.689, 18.17], [-1.335, 9.346, 18.18], [1.344, 8.015, 18.173], [-5.353, 8.009, 18.17], [-2.673, 6.677, 18.178], [0.005, 5.335, 18.17], [-5.348, 8.011, 20.316], [-2.669, 6.671, 20.318], [0.006, 5.334, 20.324], [-6.686, 5.332, 20.318], [-4.008, 3.994, 20.317], [-1.334, 2.657, 20.323], [-4.01, 10.688, 20.325], [-1.332, 9.348, 20.322], [1.345, 8.01, 20.33], [-6.018, 3.327, 20.322], [-3.341, 1.988, 20.321], [-0.665, 0.653, 20.322], [-3.34, 8.681, 20.316], [-0.664, 7.344, 20.324], [2.011, 6.006, 20.334], [-4.68, 6.005, 20.316], [-2.002, 4.667, 20.319], [0.672, 3.326, 20.319], [-4.678, 6.002, 22.413], [-2.001, 4.663, 22.423], [0.675, 3.327, 22.428], [-6.014, 3.326, 22.428], [-3.34, 1.99, 22.433], [-0.666, 0.649, 22.443], [-3.34, 8.681, 22.421], [-0.66, 7.342, 22.442], [2.014, 6.006, 22.44], [-1.33, 9.351, 22.467], [1.339, 8.02, 22.492], [-4.005, 10.695, 22.485], [-2.668, 6.672, 22.461], [0.002, 5.336, 22.481], [-5.35, 8.008, 22.465], [-4.011, 3.998, 22.471], [-1.333, 2.658, 22.475], [-6.687, 5.333, 22.465]]}, "structure_relaxed_in_r2scan": {"lattice_angstrom": [[4.015, 8.029, 0.0], [-8.029, 4.015, 0.0], [3.062, 0.966, 40.718]], "species": ["Ti", "N", "N", "N", "N", "Ti", "N", "N", "Ti", "Ti", "N", "Ti", "N", "Ti", "Ti", "Ti", "Ti", "N", "Ti", "Ti", "Ti", "Ti", "N", "Ti", "N", "Ti", "Ti", "Ti", "N", "N", "N", "N", "N", "N", "Ti", "As", "As", "As", "As", "As", "As", "Al", "Al", "Al", "Al", "Al", "As", "As", "As", "As", "As", "Ga", "Ga", "Ga", "Ga", "Ga", "As", "As", "As", "As", "As", "Al", "Al", "Al", "Al", "Al", "As", "As", "As", "As", "As", "Ga", "Ga", "Ga", "Ga", "Ga", "As", "As", "As", "As", "As", "Al", "Al", "Al", "Al", "Al", "As", "As", "As", "As", "As", "Ga", "Ga", "Ga", "Ga", "Ga", "As", "As", "As", "As", "As", "Al", "Al", "Al", "Al", "Al", "As", "As", "As", "As", "As", "Ga", "Ga", "Ga", "Ga", "Ga", "As", "As", "As", "As", "As", "N", "Ti", "Ti", "N", "N", "N", "N", "Ti", "N", "Ti", "N", "Ti", "Ti", "N", "N", "Ti", "Ti", "Ti", "Ti", "Ti", "Ti", "Ti", "Ti", "Ti", "Ti", "Ti", "Ti", "N", "N", "N", "N", "N", "N", "N", "N", "N", "N", "N", "N", "N", "N", "N", "N", "N", "N", "Ti", "Ti", "Ti", "Ti", "Ti", "Ti", "Ti", "Ti", "Ti", "N", "N", "N", "N", "N", "N", "N", "N", "N", "Ti", "Ti", "Ti", "Ti", "Ti", "Ti", "Ti", "Ti", "Ti", "N", "N", "N", "N", "N", "N", "N", "N", "N", "Ti", "Ti", "Ti", "Ti", "Ti", "Ti", "Ti", "Ti", "Ti"], "cartesian_positions_angstrom": [[-1.069, 5.057, -16.3], [-0.375, 3.032, -16.181], [-5.731, 5.708, -16.166], [-0.38, 9.713, -16.163], [2.287, 8.378, -16.166], [0.255, 1.014, -16.237], [-3.044, 11.061, -16.168], [-4.396, 8.376, -16.159], [-5.023, 3.711, -16.215], [1.635, 3.72, -16.217], [0.957, 5.708, -16.145], [2.966, 6.373, -16.221], [-3.045, 4.371, -16.144], [-2.375, 2.372, -16.212], [-2.406, 9.019, -16.196], [-3.68, 6.374, -16.184], [0.278, 7.687, -16.187], [-1.715, 7.045, -16.124], [-0.355, 9.711, -14.182], [-5.734, 5.716, -14.167], [-0.339, 2.921, -14.181], [1.076, 5.746, -14.129], [1.604, 3.679, -14.159], [-3.009, 11.082, -14.086], [0.288, 1.035, -14.134], [2.281, 8.389, -14.056], [-3.16, 4.324, -14.056], [-4.45, 8.345, -14.044], [-5.059, 3.688, -14.094], [-2.382, 2.339, -14.103], [-2.397, 9.115, -14.088], [2.961, 6.361, -14.103], [-3.738, 6.362, -14.07], [0.285, 7.722, -14.044], [-1.792, 7.194, -13.961], [-0.954, 4.968, -12.684], [-5.034, 8.01, -11.369], [-6.815, 3.939, -11.364], [2.705, 8.083, -11.332], [-2.664, 4.049, -11.232], [-2.523, 7.921, -11.229], [-5.958, 5.992, -10.044], [2.248, 6.006, -9.997], [-1.926, 2.031, -9.966], [-2.178, 10.006, -9.91], [-2.156, 5.984, -9.797], [0.068, 6.008, -8.69], [-0.023, 10.013, -8.638], [0.073, 2.123, -8.552], [-4.117, 5.958, -8.383], [-4.017, 10.034, -8.331], [0.01, 8.002, -7.195], [0.025, 4.088, -7.121], [0.011, 0.084, -7.086], [-4.03, 3.926, -7.071], [-4.048, 7.993, -6.997], [-6.026, 4.009, -5.652], [1.971, 4.023, -5.63], [1.988, 8.047, -5.702], [-1.993, 4.012, -5.691], [-1.971, 8.012, -5.69], [-2.007, 10.037, -4.256], [-6.022, 6.022, -4.256], [2.007, 6.022, -4.256], [-2.007, 2.007, -4.256], [-2.007, 6.022, -4.256], [0.0, 10.037, -2.844], [-4.015, 6.022, -2.844], [-4.015, 10.037, -2.844], [0.0, 2.007, -2.844], [0.0, 6.022, -2.844], [-4.015, 4.015, -1.422], [-4.015, 8.029, -1.422], [0.0, 0.0, -1.422], [0.0, 4.015, -1.422], [0.0, 8.029, -1.422], [-6.022, 4.015, 0.0], [2.007, 4.015, 0.0], [2.007, 8.029, 0.0], [-2.007, 4.015, 0.0], [-2.007, 8.029, 0.0], [-2.007, 10.037, 1.411], [-6.022, 6.022, 1.411], [2.007, 6.022, 1.411], [-2.007, 2.007, 1.411], [-2.007, 6.022, 1.411], [0.0, 10.037, 2.822], [-4.015, 6.022, 2.822], [-4.015, 10.037, 2.822], [0.0, 2.007, 2.822], [0.0, 6.022, 2.822], [-4.015, 4.015, 4.245], [-4.015, 8.029, 4.245], [0.0, 0.0, 4.245], [0.0, 4.015, 4.245], [0.0, 8.029, 4.245], [-6.019, 4.009, 5.649], [2.03, 4.034, 5.689], [1.984, 8.003, 5.689], [-2.01, 4.014, 5.649], [-2.007, 8.026, 5.686], [-2.107, 2.013, 7.058], [-5.922, 6.01, 7.059], [-1.924, 5.995, 7.09], [-2.09, 10.056, 7.09], [2.008, 6.018, 7.169], [0.0, 2.002, 8.284], [-3.888, 5.991, 8.509], [-0.125, 10.055, 8.509], [-4.028, 10.093, 8.624], [0.014, 5.953, 8.624], [0.013, 3.806, 9.907], [-0.012, 0.195, 9.905], [-3.892, 8.007, 9.959], [-0.122, 8.038, 9.958], [-4.014, 4.008, 10.016], [-5.928, 7.447, 11.233], [1.915, 8.595, 11.232], [-1.966, 3.066, 11.319], [-6.063, 4.946, 11.316], [-2.006, 8.018, 11.512], [2.011, 6.006, 13.92], [-1.355, 9.337, 13.907], [-2.651, 6.686, 13.911], [-3.372, 1.989, 13.984], [-4.65, 6.004, 13.982], [-2.0, 4.715, 13.986], [-6.019, 3.282, 13.982], [1.378, 8.036, 13.923], [0.634, 3.321, 13.996], [-5.385, 7.986, 13.925], [-0.626, 0.658, 13.997], [-1.336, 2.709, 13.942], [-6.684, 5.285, 13.94], [-0.605, 7.333, 14.022], [-3.399, 8.69, 14.024], [-4.012, 3.997, 14.029], [0.011, 5.356, 14.064], [-4.016, 10.668, 14.066], [-4.683, 6.037, 16.087], [-3.339, 1.959, 16.087], [-0.668, 0.686, 16.097], [0.678, 3.296, 16.096], [-0.662, 7.378, 16.092], [2.013, 6.003, 16.084], [-3.344, 8.65, 16.096], [-6.013, 3.314, 16.094], [-2.005, 4.676, 16.099], [-1.34, 9.347, 16.033], [-2.664, 6.676, 16.033], [1.354, 8.009, 16.046], [-5.361, 8.014, 16.045], [-1.341, 2.67, 16.043], [-6.678, 5.324, 16.044], [-4.011, 3.998, 16.031], [0.007, 5.34, 16.048], [-4.011, 10.686, 16.047], [2.012, 6.005, 18.206], [-3.348, 8.683, 18.19], [-0.656, 7.339, 18.192], [0.672, 3.329, 18.195], [-4.676, 6.0, 18.192], [-2.001, 4.671, 18.196], [-0.662, 0.648, 18.196], [-6.018, 3.325, 18.198], [-3.344, 1.991, 18.192], [-6.685, 5.341, 18.198], [-4.009, 3.996, 18.157], [-1.334, 2.656, 18.194], [-4.014, 10.688, 18.164], [-1.334, 9.338, 18.215], [1.35, 8.025, 18.194], [-5.358, 7.998, 18.188], [-2.669, 6.686, 18.215], [0.01, 5.332, 18.172], [-5.348, 8.013, 20.302], [-2.671, 6.672, 20.311], [0.005, 5.335, 20.296], [-6.687, 5.335, 20.301], [-4.011, 3.994, 20.296], [-1.335, 2.657, 20.315], [-4.01, 10.689, 20.298], [-1.331, 9.351, 20.306], [1.342, 8.012, 20.306], [-6.018, 3.32, 20.305], [-3.341, 1.99, 20.297], [-0.664, 0.648, 20.294], [-3.338, 8.682, 20.291], [-0.671, 7.345, 20.3], [2.013, 6.01, 20.33], [-4.67, 6.002, 20.301], [-2.005, 4.669, 20.295], [0.669, 3.325, 20.297], [-4.676, 6.0, 22.398], [-2.003, 4.657, 22.402], [0.67, 3.322, 22.409], [-6.013, 3.325, 22.403], [-3.339, 1.994, 22.41], [-0.667, 0.655, 22.415], [-3.338, 8.675, 22.403], [-0.669, 7.344, 22.423], [2.017, 6.007, 22.419], [-1.327, 9.355, 22.4], [1.331, 8.022, 22.42], [-3.998, 10.698, 22.434], [-2.668, 6.655, 22.412], [-0.002, 5.334, 22.422], [-5.352, 8.0, 22.421], [-4.013, 3.998, 22.439], [-1.336, 2.662, 22.432], [-6.675, 5.326, 22.405]]}}], "notes_on_the_results": {"notes": ["in cell 1 the two interfaces together are rich in the semiconductor's anions, as the search could choose among a face's endings and add atoms; a real contact with fewer to draw on could have another barrier", "the search could add or remove atoms at the chemical potentials given, as if from a reservoir, and the interface energy includes what that gained; had the two crystals been their only source, with pure elements left over or the alloy's proportions shifted, the same cells would give 2.08 J/m², or less if those elements reacted in turn", "along (001) this ordered alloy is a stack of pure planes, and the search tried only three of each face's four endings, so which parent compound's layer meets the contact, and a surplus of up to a plane, may come from that limit or from only a slight preference"]}, "run_times": ["structure search with the learned potential PET-MAD, 6 runs (117 to 238 atoms): 527 to 983 s each on 16 vCPUs (AMD EPYC, Intel Xeon).", "r²SCAN relaxation in our DFT code (211 atoms): 210 s on 16 vCPUs (AMD EPYC).", "r²SCAN single point in our DFT code (211 atoms): 623 s on 60 vCPUs (Intel Xeon)."]}